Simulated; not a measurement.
{"formula": "HfO2", "space_group": "P2_12_12", "property": "orbital make-up of the electronic states", "method": {"name": "r²SCAN, with Löwdin's projections of the states", "program": "our DFT code", "known_error": "In our tests on 61 crystals, our DFT code and VASP agreed within 0.05 eV on a centre and 1 point on a share nine times in ten, but another choice of orbitals often changes a share by 10 to 60% of itself, and typically moves a centre by 0.1 eV, or by 0.3 for an early metal's d and 0.7 for a metal's p."}, "notes": ["Our DFT code projects the states on free atoms' orbitals, made orthogonal by Löwdin's method, and our own script averages over energy, so counts and shares are approximate.", "A shell's centre is the mean energy of the middle 80% of its filled states, over all its element's atoms, and its marks are the means around their 10% and 90% points. Its count includes its share of the bonds, so a formally empty shell has one too.", "What a shell has below the lowest energy that is counted, as in the 2s bands of N, O and F, is left out, so its count can be short.", "Energies are from the valence-band top, and states are counted down to −12 eV. A shell may have gaps between its marks, so its centre is a mean and needn't be a level. Weight in a distant band can pull a mark far out, and the centre too.", "The shares of the highest filled and the lowest empty state are means over any states that are degenerate with them. Those within 0.3 eV can differ, since a flatter band nearby can outweigh that state.", "The rest of the states lies in shells that aren't named, such as most elements' outer s, or in no orbital, as between the atoms. Most metals' empty p shells aren't projected on, so their neighbours' counts and shares take in part of that weight.", "These states are calculated without spin–orbit coupling, which would split Hf 5d.", "The remaining notes are on the crystal's structure and ground state.", "The gap in r²SCAN is typically 20 to 30% too narrow, by our tests."], "structure": {"cell": {"a": 5.007, "b": 5.251, "c": 4.959}, "sites": [["Hf", "4c", 0.2344, 0.2181, 0.2282], ["O", "2a", 0, 0, 0.9341], ["O", "2b", 0, 0.5, 0.0326], ["O", "4c", 0.2175, 0.8553, 0.3987]], "relaxed_in": "r²SCAN", "starting_structure": "a calculated one from the Materials Project"}, "values": {"filled_shells": {"Hf 5d": {"electrons_per_atom": 1.7, "centre_eV": -3.46, "lower_mark_eV": -5.0, "upper_mark_eV": -1.4}, "O 2p": {"electrons_per_atom": 4.9, "centre_eV": -2.43, "lower_mark_eV": -4.7, "upper_mark_eV": -0.5}}, "shares_within_0.3_eV_of_the_valence_band_top_percent": {"O 2p": 95, "Hf 5d": 3, "the rest": 2}, "shares_within_0.3_eV_of_the_conduction_band_bottom_percent": {"Hf 5d": 80, "O 2p": 6, "the rest": 13}, "shares_of_the_highest_filled_state_percent": {"O 2p": 97, "Hf 5d": 1, "the rest": 2}, "shares_of_the_lowest_empty_state_percent": {"Hf 5d": 91, "O 2p": 4, "the rest": 6}}, "ground_state": {"method": "r²SCAN", "program": "our DFT code", "energy_above_hull_meV_per_atom": 81, "magnetic_order": "none"}, "notes_on_the_results": {"notes": ["The remaining notes are on the crystal's structure and ground state.", "The crystal lies 81 meV per atom above another structure of this formula, a measured one (COD 1528988) in space group P2_1/c."]}, "run_times": {"this_property": ["Our DFT code, r²SCAN single point with density of states (12 atoms, 5×5×5 k-mesh, 11×11×11 k-mesh for the density of states): 30 s on 16 vCPUs (AMD EPYC)."]}}